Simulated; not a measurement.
{"film": "amorphous Ga–Zn oxide (Ga:Zn = 1:1)", "defect": "an added H₂ molecule", "method": "Plane-wave PAW DFT in our DFT code, at the one k-point (¼, ¼, ¼) and at the film's own fixed lattice. r²SCAN found the structures, with the middle of a smooth cutoff at 330 eV in the searches and then at 540 eV. HSE06, DD-PBE0 and HISS are single points at those structures, at 510 eV. DD-PBE0 has 1/ε∞ = 0.306 of exact exchange, by the film's calculated ε∞, and HISS is a double range-separated hybrid. An even number of electrons was relaxed without spin, and then tested for a lower magnetic state in r²SCAN, but in the hybrids only at saddles with a narrow gap. \"HSE06, relaxed\" is no single point, but has each structure converged again in HSE06. At each charge DFT relaxed starting structures about the site, and for a full shell that stayed there a learned potential proposed more. The lowest form at the site was taken, which needn't be the lowest in the cell. Where hops were searched, it then settled, step by step, into any lower minimum that it reaches with its electrons kept, either over less than 0.2 eV or, if that minimum is no hop away, by a way no higher than its lowest hop. Values are for the settled form unless they say otherwise. Only intact H₂ was searched, and a split pair may lie lower. Its turning is treated as a harmonic vibration, which is crude in a wide void. A formation energy has the Fermi level at the conduction edge, counts O from ½O₂ and H from ½H₂ at rest, and has Kumagai and Oba's correction for a charge's images. A level (q/q′) is the Fermi level at which those charges tie. Levels are counted from the same method's conduction edge in the perfect cell, with its atoms at rest, so a negative one is in the gap and a positive one in the band. A hop moves an O or H by over 1.5 Å to another site, or changes what an H is bonded to. It keeps any trapped electrons at every minimum and saddle on its way, and in r²SCAN has a barrier back of at least 0.15 eV. Its barrier is r²SCAN's highest saddle over the start, with no zero-point energy or correction for images. Where it has several, those within 0.1 eV of that one were tested too, and some lower ones, as where its prefactor is large. Its rate adds the waiting time over any of them that lengthens the wait by a quarter or more in some method. An untested one may still be the slowest. A rate is along that one way, and counts no time in any minimum but the start. A hop's end may fall further. A single hop may be undone, so these aren't the activation energies of diffusion. Rates are from harmonic transition-state theory with quantum modes and no thermal expansion, times Skodje and Truhlar's tunnelling factor for a parabolic barrier. A prefactor is one saddle's rate divided by exp(−barrier/kT), so it includes the zero-point energy, which the barrier leaves out. Every method's rate has r²SCAN's prefactor, in which any other mode within 15 cm⁻¹ of zero counts as 15. A site that has no such form, as one that traps nothing, has no value. A hop is a site's lowest of its sort in r²SCAN, even where the defect would sooner ionise. A site has no value where none of that sort was converged, and may have none where its search suggests a lower one, so those that have one needn't be typical. Nor has it one in a method in which the hop is shallow, with a filled level at its start or a counted saddle over the conduction edge or within 0.3 eV of it. Two sites of a cell that give the same values, as where they lead to one form, count once. Each quantity is over the sites that have it in all the methods shown, and a method that lacks over a fifth of its sites isn't shown. Sites are grouped by the metals about the vacant site, the hydroxyl's O or the hydride, and for a level about the O that was taken out.", "film's_making": "The film is modelled by 8 cubic, periodic and stoichiometric cells of 162 atoms, with no surface and no hydrogen of their own. A learned potential cooled each from a melt, at 10 K/ps from 1,900 to 700 K, at no pressure. r²SCAN relaxed the cells to zero pressure, though a cube keeps a shear stress of about 1 GPa, and aged them: it put a vacancy (neutral, and +2) or a proton at each O, or a hydride beside each metal atom, relaxed, undid that and relaxed again, and kept any form that was over 0.04 eV lower with no O–O or metal–metal bond. A wider search can still find lower ones. A sputtered or ALD film isn't made so, and its structure may differ.", "known_errors": {"levels": "At 34 sites r²SCAN's search was repeated with twice the effort and another seed. Of their 60 forms, 49 kept their energy within 0.05 eV. Seven came out lower, by up to 0.4 eV (about 30% of r²SCAN's gap), and four higher, by up to 0.75. Forms in five compositions were relaxed again in cells eight times as large, in r²SCAN at the lower cutoff and with no new search. Some bare vacancies then gave their electrons to the band, and fell by 0.4 to 1.5 eV (30% of r²SCAN's gap or more), so the small cell can hold forms that a film wouldn't. They were all three neutral ones whose filled level lay within 0.3 eV of the conduction edge, three of 13 from there to 0.7, and seven of nine at +1 within 0.6, but none of 13 deeper forms. With electrons kept at the defect, 39 levels moved by 0.05 eV (root mean square; 4% of that gap), and 81 formation energies by 0.06, but 20 others, in which more than five atoms move over 0.5 Å, by 0.18 (15%). At the same structures, 16 r²SCAN levels differed in VASP by 0.04 eV, and 40 formation energies by 0.07 (root mean squares; 3 and 5% of the gap). From each method's conduction edge, 29 levels lay on average 0.57 eV higher in r²SCAN than in the RPA with G₀W₀'s edge, and 0.40 higher in HSE06 (19 and 14% of G₀W₀'s gap). DD-PBE0's and HISS's differed from the RPA's by 2 and 5% of it (root mean squares), though their gaps are 17% wider.", "hops": "At 34 sites r²SCAN's search was repeated with twice the effort and another seed. Of their 50 lowest barriers, 37 stayed within 0.05 eV. The rest moved by a median of 24%, and three several-fold, mostly as the defect began in another form. At the full cutoff and with opposite finite differences, 12 hops' r²SCAN prefactors moved by 0.08 of a decade (root mean square; 20%), but the harmonic approximation itself wasn't tested. Converged again in cells eight times as large, in r²SCAN at the lower cutoff, 61 barriers moved by 0.10 eV (root mean square; 12% of their mean), and most where the defect rearranges the film widely. Nine more had saddles whose filled level lay over r²SCAN's conduction edge or within 0.3 eV of it, and at least four of those ionised. Even with their electrons kept at the defect, the nine fell by 25% on average (17% in HSE06 at those structures), and two by over 75%. At the same structures, 31 r²SCAN barriers differed in VASP by 0.05 eV (root mean square; 6%). Against the RPA at the same structures, 36 barriers of defects with H were on average 12% lower in r²SCAN, and 7 to 8% in HSE06 and DD-PBE0, while HISS's scattered by 12%. For 24 of bare vacancies, the root mean square difference was 5% in HSE06 and DD-PBE0, 10% in r²SCAN and 14% in HISS."}, "lab_check": {"levels": "We found no measured energy of H₂ in such a film, so that is unchecked. In crystalline ZnO, r²SCAN's harmonic H–H stretch was 1.4% under the one that measured lines imply.", "hops": "We found no measured barrier or rate that is known to be this defect's, so these values are unchecked. Models of films' anneals and transistors' drift that were built on like calculations have missed their tests against measurements."}, "density_g/cm³": 5.17, "sites": "8 in 8 cells, each chosen beside its cell's widest void", "mean_gap_eV": {"r²SCAN": 1.71, "HSE06": 2.94, "DD-PBE0": 4.21, "HISS": 3.86, "HSE06, relaxed": 2.97}, "the formation energy at charge 0, where H₂ stays whole, in eV": {"sites": 8, "mean": {"r²SCAN": 0.12, "HSE06": 0.23, "DD-PBE0": 0.21, "HISS": 0.17, "HSE06, relaxed": 0.23}, "standard_deviation": {"r²SCAN": 0.11, "HSE06": 0.11, "DD-PBE0": 0.1, "HISS": 0.1, "HSE06, relaxed": 0.11}, "least": {"r²SCAN": -0.03, "HSE06": 0.1, "DD-PBE0": 0.08, "HISS": 0.04, "HSE06, relaxed": 0.1}, "most": {"r²SCAN": 0.27, "HSE06": 0.39, "DD-PBE0": 0.36, "HISS": 0.32, "HSE06, relaxed": 0.39}}, "the barrier of the lowest hop found at charge 0 (from H₂ to one H on metal and a hydroxyl), in eV": {"sites": 8, "mean": {"r²SCAN": 0.63, "HSE06": 0.65, "DD-PBE0": 0.68, "HISS": 0.75, "HSE06, relaxed": 0.65}, "standard_deviation": {"r²SCAN": 0.35, "HSE06": 0.36, "DD-PBE0": 0.37, "HISS": 0.43, "HSE06, relaxed": 0.36}, "least": {"r²SCAN": 0.3, "HSE06": 0.33, "DD-PBE0": 0.32, "HISS": 0.33, "HSE06, relaxed": 0.33}, "most": {"r²SCAN": 1.2, "HSE06": 1.21, "DD-PBE0": 1.3, "HISS": 1.49, "HSE06, relaxed": 1.21}}, "log10 of the rate per second of the lowest hop found at charge 0 (from H₂ to one H on metal and a hydroxyl), at 100 °C": {"sites": 8, "mean": {"r²SCAN": 3.8, "HSE06": 3.6, "DD-PBE0": 3.2, "HISS": 2.2, "HSE06, relaxed": 3.6}, "standard_deviation": {"r²SCAN": 4.3, "HSE06": 4.4, "DD-PBE0": 4.6, "HISS": 5.2, "HSE06, relaxed": 4.3}}, "log10 of the rate per second of the lowest hop found at charge 0 (from H₂ to one H on metal and a hydroxyl), at 250 °C": {"sites": 8, "mean": {"r²SCAN": 6.1, "HSE06": 5.9, "DD-PBE0": 5.6, "HISS": 4.9, "HSE06, relaxed": 5.9}, "standard_deviation": {"r²SCAN": 3.0, "HSE06": 3.1, "DD-PBE0": 3.2, "HISS": 3.7, "HSE06, relaxed": 3.1}}, "log10 of the rate per second of the lowest hop found at charge 0 (from H₂ to one H on metal and a hydroxyl), at 400 °C": {"sites": 8, "mean": {"r²SCAN": 7.3, "HSE06": 7.2, "DD-PBE0": 7.0, "HISS": 6.4, "HSE06, relaxed": 7.2}, "standard_deviation": {"r²SCAN": 2.3, "HSE06": 2.4, "DD-PBE0": 2.5, "HISS": 2.9, "HSE06, relaxed": 2.4}}, "the barrier of the lowest hop found at charge 0 (H₂ moves to another place), in eV": {"sites": 8, "mean": {"r²SCAN": 0.76, "HSE06": 0.75, "DD-PBE0": 0.75, "HISS": 0.77, "HSE06, relaxed": 0.75}, "standard_deviation": {"r²SCAN": 0.42, "HSE06": 0.43, "DD-PBE0": 0.44, "HISS": 0.47, "HSE06, relaxed": 0.43}, "least": {"r²SCAN": 0.29, "HSE06": 0.29, "DD-PBE0": 0.28, "HISS": 0.28, "HSE06, relaxed": 0.29}, "most": {"r²SCAN": 1.6, "HSE06": 1.62, "DD-PBE0": 1.64, "HISS": 1.69, "HSE06, relaxed": 1.61}}, "log10 of the rate per second of the lowest hop found at charge 0 (H₂ moves to another place), at 100 °C": {"sites": 8, "mean": {"r²SCAN": 1.5, "HSE06": 1.6, "DD-PBE0": 1.6, "HISS": 1.4, "HSE06, relaxed": 1.6}, "standard_deviation": {"r²SCAN": 6.3, "HSE06": 6.3, "DD-PBE0": 6.5, "HISS": 6.8, "HSE06, relaxed": 6.3}}, "log10 of the rate per second of the lowest hop found at charge 0 (H₂ moves to another place), at 250 °C": {"sites": 8, "mean": {"r²SCAN": 4.6, "HSE06": 4.6, "DD-PBE0": 4.6, "HISS": 4.4, "HSE06, relaxed": 4.6}, "standard_deviation": {"r²SCAN": 4.6, "HSE06": 4.6, "DD-PBE0": 4.8, "HISS": 5.0, "HSE06, relaxed": 4.6}}, "log10 of the rate per second of the lowest hop found at charge 0 (H₂ moves to another place), at 400 °C": {"sites": 8, "mean": {"r²SCAN": 6.2, "HSE06": 6.3, "DD-PBE0": 6.3, "HISS": 6.1, "HSE06, relaxed": 6.3}, "standard_deviation": {"r²SCAN": 3.7, "HSE06": 3.7, "DD-PBE0": 3.8, "HISS": 4.0, "HSE06, relaxed": 3.7}}}